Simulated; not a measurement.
{"formula": "BaMoO4", "space_group": "I4_1/a", "property": "relaxed structure and ground state", "method": {"name": "BLYP", "program": "dft", "in_general": "The crystal is relaxed with density functional theory in a plane-wave PAW code, using BLYP, a GGA functional, with spin. DFT starts from a learned potential's guess (PET-MAD or PET-OMat) where that lies near the starting structure, and from the starting structure too where the guess goes far. A few collinear magnetic orders are tried wherever a moment survives, and the relaxation keeps the starting symmetry unless such an order lowers it. All this is at 0 K, for perfectly ordered crystals, without zero-point energy, spin–orbit coupling, a Hubbard U or long-range dispersion forces."}, "structure": {"origin_choice": 2, "cell": {"a": 5.729, "c": 13.123}, "sites": [["Ba", "4a", 0, 0.25, 0.125], ["Mo", "4b", 0, 0.25, 0.625], ["O", "16f", 0.1157, 0.0166, 0.7009]], "relaxed_in": "BLYP", "starting_structure": "a measured one from the Crystallography Open Database", "before_relaxation": {"space_group": "I4_1/a", "origin_choice": 2, "cell": {"a": 5.585, "c": 12.829}, "sites": [["Ba", "4a", 0, 0.25, 0.125], ["Mo", "4b", 0, 0.25, 0.625], ["O", "16f", 0.1146, 0.0217, 0.7]]}}, "values": {"volume_Å3_per_atom": 17.95, "density_g_per_cm3": 4.58, "formation_energy_eV_per_atom": -2.75, "band_gap_eV": 3.94, "least_direct_gap_eV": 3.94, "magnetic_order": "none"}, "measured": ["Measured at 298 K: a = 5.585 Å and c = 12.829 Å (Nogueira et al., Journal of Applied Crystallography, 2013; COD 2300459). The relaxed volume is 7.6% larger. In the measured cell, the relaxed fractional coordinates put every atom within 0.04 Å of its measured place."], "notes_on_the_results": {"notes": ["Relaxed BaMoO₄: space group I4_1/a, 12 atoms in the primitive cell, 17.95 Å³ per atom, 4.58 g/cm³", "Neighbours: Ba has 8 O (4 at 2.83 and 4 at 2.86 Å) [BaO₈ triangular dodecahedron]. Mo has 4 O at 1.79 Å [MoO₄ tetrahedron]. O has 1 Mo at 1.79 Å and 2 Ba at 2.83 and 2.86 Å.", "Formation energy: −2.750 eV per atom, from bcc Ba (space group Im-3m), bcc Mo (space group Im-3m) and O₂ molecules.", "Magnetism: no moments survive from a start with parallel spins.", "Band gap (BLYP): 3.94 eV, direct, at Γ."]}, "run_times": {"this_calculation": ["BLYP single point, 2 runs (12 atoms): 4 s (200 k-points) and 7 s (4×4×4 k-mesh, spin-polarised) on 4 vCPUs (Intel Xeon).", "BLYP relaxation (12 atoms, 4×4×4 k-mesh, 9 steps): 19 s on 4 vCPUs (Intel Xeon).", "BLYP single point with band energies, 2 runs (12 atoms, 4×4×4 k-mesh): 3 s (bands at 3 k-points) and 7 s (bands at 62 k-points) on 4 vCPUs (Intel Xeon).", "Together these used 2.7 vCPU-minutes."]}}